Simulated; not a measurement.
{"formula": "Co2NiZn8", "space_group": "Immm", "property": "plasma frequency and Fermi velocity", "method": {"name": "r²SCAN", "program": "The DFT code and BoltzTraP2 26.3.1", "known_error": "In our tests on 28 metals, its plasma frequencies missed the measured ones by 13% in the median and were mostly too high, most of all in the magnets Fe and FeSn, at 1.7 and 2.6 times the measured."}, "notes": ["BoltzTraP2 interpolated the bands from 864 irreducible k-points. The sums over the Fermi surface are at 300 K, without spin–orbit coupling. The plasma frequency is Drude's, unscreened. All electrons are taken to have one mean free path λ, which isn't calculated. Correlations that make electrons heavier are left out.", "These are the figures of the magnetic order that is given, and can change much with that order.", "The remaining notes are on the crystal's structure and ground state.", "r²SCAN puts the magnetic metals Cr, Fe and Co too low in energy beside many of their compounds, so one that has been made can seem unstable, most of all where that element is among its competing phases.", "r²SCAN can give a metal moments that are too large, or that the real one lacks, and can choose the wrong order."], "structure": {"cell": {"a": 3.994, "b": 6.375, "c": 11.338}, "sites": [["Co", "4i", 0, 0, 0.2957], ["Ni", "2a", 0, 0, 0], ["Zn", "4h", 0, 0.1974, 0.5], ["Zn", "4j", 0.5, 0, 0.151], ["Zn", "8l", 0, 0.2898, 0.1433]], "relaxed_in": "r²SCAN", "starting_structure": "a calculated one from the Alexandria database"}, "values": {"plasma_frequency_eV": 4.1, "rms_fermi_velocity_1e5_m_per_s": 5.89, "resistivity_times_mean_free_path_1e-16_ohm_m2": 18.2, "lowest_plasma_frequency_eV": 2.71, "highest_plasma_frequency_eV": 5.24, "resistivity_times_mean_free_path_along_best_axis_1e-16_ohm_m2": 12.0, "resistivity_times_mean_free_path_along_worst_axis_1e-16_ohm_m2": 38.5}, "ground_state": {"method": "r²SCAN", "program": "dft", "energy_above_hull_meV_per_atom": 101, "magnetic_order": "antiferromagnetic"}, "notes_on_the_results": {"notes": ["The plasma frequency is 5.24 eV along a, 3.96 along b and 2.71 along c, with a root mean square of 4.10. On their own k-mesh, these sums have 0.24 states per eV and atom at the Fermi level.", "The resistivity times λ is 12.0 × 10⁻¹⁶ Ω m² along a, 18.1 along b and 38.5 along c, with a harmonic mean of 18.2."]}, "run_times": {"this_property": ["r²SCAN single point with band energies, 8 runs (22 atoms, 384 k-points, spin-polarised): from 67 s (bands at 147 k-points) to 3.0 min (bands at 320 k-points) on 16 vCPUs, summing to 14 min.", "BoltzTraP2, band interpolation and Boltzmann transport, 4 runs (22 atoms, 24 bands): from 6 s (54 irreducible k-points) to 10 s (864 irreducible k-points) on 4 vCPUs (Intel Xeon), summing to 29 s.", "Together these used 3.9 vCPU-hours."]}}